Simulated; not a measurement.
{"formula": "LaCo2B2C", "space_group": "I4/mmm", "property": "plasma frequency and Fermi velocity", "method": {"name": "r²SCAN", "program": "The DFT code and BoltzTraP2 26.3.1", "known_error": "In our tests on 28 metals, its plasma frequencies missed the measured ones by 13% in the median and were mostly too high, most of all in the magnets Fe and FeSn, at 1.7 and 2.6 times the measured."}, "notes": ["BoltzTraP2 interpolated the bands from 355 irreducible k-points. The sums over the Fermi surface are at 300 K, without spin–orbit coupling. The plasma frequency is Drude's, unscreened. All electrons are taken to have one mean free path λ, which isn't calculated. Correlations that make electrons heavier are left out.", "These are the figures of the magnetic order that is given, and can change much with that order.", "The remaining notes are on the crystal's structure and ground state.", "r²SCAN puts the magnetic metals Cr, Fe and Co too low in energy beside many of their compounds, so one that has been made can seem unstable, most of all where that element is among its competing phases.", "r²SCAN can give a metal moments that are too large, or that the real one lacks, and can choose the wrong order."], "structure": {"cell": {"a": 3.698, "c": 10.302}, "sites": [["La", "2a", 0, 0, 0], ["Co", "4d", 0, 0.5, 0.25], ["B", "4e", 0, 0, 0.354], ["C", "2b", 0, 0, 0.5]], "relaxed_in": "r²SCAN", "starting_structure": "a calculated one from the Alexandria database"}, "values": {"plasma_frequency_eV": 3.16, "rms_fermi_velocity_1e5_m_per_s": 3.59, "resistivity_times_mean_free_path_1e-16_ohm_m2": 18.8, "lowest_plasma_frequency_eV": 2.24, "highest_plasma_frequency_eV": 3.53, "resistivity_times_mean_free_path_along_best_axis_1e-16_ohm_m2": 14.4, "resistivity_times_mean_free_path_along_worst_axis_1e-16_ohm_m2": 50.1}, "ground_state": {"method": "r²SCAN", "program": "dft", "energy_above_hull_meV_per_atom": 111, "magnetic_order": "antiferromagnetic"}, "notes_on_the_results": {"notes": ["The plasma frequency is 3.53 eV in the ab plane and 2.24 along c, with a root mean square of 3.16. On their own k-mesh, these sums have 0.35 states per eV and atom at the Fermi level.", "The resistivity times λ is 14.4 × 10⁻¹⁶ Ω m² in the ab plane and 50.1 along c, with a harmonic mean of 18.8."]}, "run_times": {"this_property": ["r²SCAN single point with band energies, 5 runs (12 atoms, 600 k-points, spin-polarised): from 12 s (bands at 355 k-points) to 38 s (bands at 320 k-points) on 16 vCPUs, summing to 1.8 min.", "BoltzTraP2, band interpolation and Boltzmann transport, 3 runs (12 atoms, 16 bands): from 5 s (60 irreducible k-points) to 7 s (355 irreducible k-points) on 4 vCPUs (AMD EPYC), summing to 19 s.", "Together these used 30 vCPU-minutes."]}}